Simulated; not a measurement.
{"formula": "Mg6CdIn", "space_group": "P-6m2", "property": "plasma frequency and Fermi velocity", "method": {"name": "r²SCAN", "program": "The DFT code and BoltzTraP2 26.3.1", "known_error": "In our tests on 28 metals, its plasma frequencies missed the measured ones by 13% in the median and were mostly too high, most of all in the magnets Fe and FeSn, at 1.7 and 2.6 times the measured."}, "notes": ["BoltzTraP2 interpolated the bands from 1615 irreducible k-points. The sums over the Fermi surface are at 300 K, without spin–orbit coupling. The plasma frequency is Drude's, unscreened. All electrons are taken to have one mean free path λ, which isn't calculated. Correlations that make electrons heavier are left out."], "values": {"plasma_frequency_eV": 5.92, "rms_fermi_velocity_1e5_m_per_s": 9.24, "resistivity_times_mean_free_path_1e-16_ohm_m2": 13.8, "lowest_plasma_frequency_eV": 5.79, "highest_plasma_frequency_eV": 5.99, "resistivity_times_mean_free_path_along_best_axis_1e-16_ohm_m2": 13.7, "resistivity_times_mean_free_path_along_worst_axis_1e-16_ohm_m2": 14.1}, "structure": {"cell": {"a": 6.295, "c": 5.083}, "sites": [["Mg", "3j", 0.5003, 0.4997, 0], ["Mg", "3k", 0.8348, 0.1652, 0.5], ["Cd", "1a", 0, 0, 0], ["In", "1d", "1/3", "2/3", 0.5]], "relaxed_in": "r²SCAN", "starting_structure": "a calculated one from the Materials Project"}, "ground_state": {"method": "r²SCAN", "program": "dft", "energy_above_hull_meV_per_atom": 0, "magnetic_order": "none"}, "notes_on_the_results": {"notes": ["The plasma frequency is 5.99 eV in the ab plane and 5.79 along c, with a root mean square of 5.92. On their own k-mesh, these sums have 0.34 states per eV and atom at the Fermi level.", "The resistivity times λ is 13.7 × 10⁻¹⁶ Ω m² in the ab plane and 14.1 along c, with a harmonic mean of 13.8."]}, "run_times": {"this_property": ["r²SCAN single point with band energies, 2 runs (8 atoms, 392 k-points): 22 s (bands at 50 k-points) and 25 s (bands at 112 k-points) on 4 vCPUs (Intel Xeon).", "r²SCAN single point with band energies, 7 runs (8 atoms, 392 k-points): from 15 s (bands at 270 k-points) to 43 s (bands at 1,615 k-points) on 16 vCPUs (Intel Xeon), summing to 2.7 min.", "BoltzTraP2, band interpolation and Boltzmann transport, 5 runs (8 atoms, 8 bands): from 11 s (50 irreducible k-points) to 32 s (1,615 irreducible k-points) on 4 vCPUs (AMD EPYC), summing to 1.7 min.", "Together these used 53 vCPU-minutes."]}}